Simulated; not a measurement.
{"formula": "La2CuSe4", "space_group": "P2_1/m", "property": "Bader charges", "method": {"name": "r²SCAN+rVV10, with Bader's analysis of the density", "program": "our DFT code", "known_error": "In our tests on over 100 crystals, our DFT code's and VASP's mean charges of an element differed by 0.01 e in the median, and by about 0.3 e at most, in perchlorates, where our DFT code's match a calculation with all the electrons."}, "notes": ["Sites are numbered by element in the order of the structure's list, and are given only where an element's atoms differ by 0.05 e or more.", "A Bader charge is not an oxidation state: in a salt it's usually smaller, and in an alloy it also counts how the atoms share the space.", "Our own script averages the atoms' charges, and gives any maximum of the density on a bond between two like atoms of a non-metal or metalloid to those atoms.", "Electrons between the atoms, as in an electride, count as an atom's unless the density has a maximum there."], "values": {"mean_charges_e": {"La": 1.83, "Cu": 0.34, "Se": -1.0}, "charges_of_unlike_sites_e": {"Se1": -1.12, "Se2": -1.12, "Se3": -0.89}, "mean_basin_volumes_Å3": {"La": 21.3, "Cu": 13.4, "Se": 29.0}}, "structure": {"cell": {"a": 7.109, "b": 5.971, "c": 8.48, "beta": 107.3}, "sites": [["La", "2e", 0.2302, 0.25, 0.4306], ["La", "2e", 0.2404, 0.25, 0.9368], ["Cu", "2e", 0.7544, 0.25, 0.8126], ["Se", "2e", 0.9193, 0.25, 0.1017], ["Se", "2e", 0.9265, 0.25, 0.6101], ["Se", "4f", 0.4875, 0.5097, 0.7425]], "relaxed_in": "r²SCAN+rVV10", "starting_structure": "a calculated one from the Alexandria database"}, "ground_state": {"method": "r²SCAN+rVV10", "program": "our DFT code", "energy_above_hull_meV_per_atom": 8, "magnetic_order": "none"}, "run_times": {"this_property": ["Our DFT code, r²SCAN+rVV10 single point with Bader charges (14 atoms, 252 k-points): 26 s on 16 vCPUs (AMD EPYC)."]}}